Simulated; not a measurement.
{"formula": "CuCd(SeO3)2", "space_group": "P2_1/c", "property": "the band gap in LAK, TASK, mTASK or HLE17, semilocal stand-ins for a hybrid", "method": {"name": "a meta-GGA made for gaps, starting from the crystal as relaxed in r²SCAN", "program": "VASP 6.6.1", "settings": {"functional": "HLE17"}, "run_in": "HLE17", "in_general": "Each meta-GGA is self-consistent on the ground state's structure and magnetic order, without spin–orbit coupling. Against measured gaps, our mean signed errors for s–p semiconductors and for insulators over 4.5 eV were: TASK +0.1 and −0.5 eV, mTASK +0.4 and +0.5, LAK −0.2 and −2.4, HLE17 −0.3 and −1.7, and r²SCAN −0.6 and −2.5. All were low for oxides with empty d shells, and TASK averaged −0.7 in oxides and fluorides. VASP gives the levels, and our own scripts find the band edges. Any check in GPAW calls Libxc through a wrapper of our own for LAK and HLE17, and makes some of its PAW files afresh.", "caveats": ["HLE17's authors scaled its exchange and correlation empirically, partly to match semiconductors' measured band gaps, and this crystal may have been among those used."]}, "structure": {"cell": {"a": 7.495, "b": 10.497, "c": 7.285, "beta": 93.77}, "sites": [["Cu", "4e", 0.1842, 0.0837, 0.4755], ["Cd", "4e", 0.241, 0.0466, 0.0173], ["Se", "4e", 0.0657, 0.7217, 0.7471], ["Se", "4e", 0.4437, 0.6044, 0.1962], ["O", "4e", 0.0417, 0.6244, 0.9314], ["O", "4e", 0.0422, 0.6135, 0.5718], ["O", "4e", 0.141, 0.2063, 0.2726], ["O", "4e", 0.2842, 0.0134, 0.7101], ["O", "4e", 0.3678, 0.012, 0.3315], ["O", "4e", 0.4797, 0.633, 0.4236]], "relaxed_in": "r²SCAN", "starting_structure": "a measured one from the Crystallography Open Database"}, "values": {"band_gap_in_HLE17_in_eV": 1.57, "excess_of_the_least_direct_gap_over_the_band_gap_in_HLE17_in_eV": 0}, "notes_on_the_results": {"notes": ["Band gap in HLE17, by VASP, on the structure and in the magnetic order that r²SCAN gave: 1.57 eV, direct. That is in the zone of the magnetic cell, which is twice as large as the crystal's primitive cell and folds its bands.", "Band gap in r²SCAN itself, by our DFT code in the ground state: 1.74 eV, direct.", "Moments within atomic spheres in HLE17: Cu 0.63 μB (r²SCAN has 0.68)."]}, "run_times": {"this_calculation": ["VASP, HLE17 ground state and band-edge search, including its r²SCAN start (80 atoms, 12 k-points, spin-polarised): 2.9 h on 60 vCPUs (AMD EPYC)."]}}